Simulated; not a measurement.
{"series": "A radical breaks one of a surface atom's bonds (the etchant: X; the surface: Si₀.₅Ge₀.₅(100)-(2×1), with one X on each dimer atom; the site: atom 55, (*Si)₂SiX₂; the bond: to *Si (a back bond); the atom's end groups: X₂; the atom's bonds to the solid: 2; the atom that the radical attacks: the reacting one; the earlier steps: 1 × X₂)", "what_changes": "the halogen X", "about": "These values are gathered from the members' own records, and the series may have further members that aren't given here. A pair of members is compared in the methods that have both. The methods disagree on it if two put it in opposite orders, each by more than any stated margin, and it's otherwise too close to tell if one is within that margin. Signs are counted likewise. A percentage is null where the mean size is within the margin. Agreement between methods doesn't show that they're right.", "quantities": [{"quantity": "the reaction energy, in eV", "methods_and_checks": ["Plane-wave PAW DFT on slabs in the DFT code, with no zero-point terms. A learned potential proposed the structures, r²SCAN+rVV10 converged them, and any other method is a single point on those. For five abstractions of H from silanes and germane by H or Br atoms in the gas, whose measured activation energies are 0.03 to 0.22 eV, r²SCAN+rVV10 and HSE06-D3(BJ) gave no barrier, and CCSD(T) on r²SCAN+rVV10's paths was 67% too low, so all missed our mark. The highest step of one atom's removal didn't predict the measured activation energies of eight whole etches of Si and SiO₂, and missed our mark. Three of those, all by halogens or their atoms, had a stage for which no path to a stable product was found, and the other five were off by 0.8 eV on average (about 80%). RPBE has no dispersion term, so can put a state that dispersion binds, as it does a large adsorbed molecule, far too high. The methods' agreement is therefore also counted without it. A value “on a cluster” is a hybrid's on the slab, corrected to the named method on a cluster that is cut from it, and so isn't independent of that hybrid's."], "members": [{"member": "F", "note": "Its own record lists a doubt.", "r²SCAN+rVV10": -4.04, "CCSD(T) on a cluster": -3.9, "HSE06-D3(BJ)": -3.77, "rev-vdW-DF2": -4.14, "RPBE": -3.71, "ωB97M-V on a cluster": -3.89}, {"member": "Cl", "note": "Its own record lists a doubt. Its layer is crowded, and the value includes that strain or its relief. It's to the lowest product found, which is at another bond or site than the path. The path's own is -2.29 eV in r²SCAN+rVV10.", "r²SCAN+rVV10": -2.51, "CCSD(T) on a cluster": -2.33, "HSE06-D3(BJ)": -2.45, "rev-vdW-DF2": -2.3, "RPBE": -1.69, "ωB97M-V on a cluster": -2.46}], "agreement": {"margin": 0.03, "all methods but CCSD(T) on a cluster and RPBE and ωB97M-V on a cluster": {"on_each_member's_sign": {"agree": 2, "disagree": 0}, "on_each_pair's_order": {"agree": 1, "disagree": 0}}, "all methods": {"on_each_member's_sign": {"agree": 2, "disagree": 0}, "on_each_pair's_order": {"agree": 1, "disagree": 0}}, "HSE06-D3(BJ) against r²SCAN+rVV10": {"on_each_member's_sign": {"agree": 2, "disagree": 0}, "on_each_pair's_order": {"agree": 1, "disagree": 0}, "mean_difference": 0.165, "mean_absolute_difference_as_percent_of_the_mean_size": 5.0, "mean_absolute_difference_in_changes_between_members_as_percent_of_their_mean_size": 13.7}, "rev-vdW-DF2 against r²SCAN+rVV10": {"on_each_member's_sign": {"agree": 2, "disagree": 0}, "on_each_pair's_order": {"agree": 1, "disagree": 0}, "mean_difference": 0.055, "mean_absolute_difference_as_percent_of_the_mean_size": 4.7, "mean_absolute_difference_in_changes_between_members_as_percent_of_their_mean_size": 20.3}, "CCSD(T) on a cluster against r²SCAN+rVV10": {"on_each_member's_sign": {"agree": 2, "disagree": 0}, "on_each_pair's_order": {"agree": 1, "disagree": 0}, "mean_difference": 0.16, "mean_absolute_difference_as_percent_of_the_mean_size": 4.9, "mean_absolute_difference_in_changes_between_members_as_percent_of_their_mean_size": 2.6}, "RPBE against r²SCAN+rVV10": {"on_each_member's_sign": {"agree": 2, "disagree": 0}, "on_each_pair's_order": {"agree": 1, "disagree": 0}, "mean_difference": 0.575, "mean_absolute_difference_as_percent_of_the_mean_size": 17.6, "mean_absolute_difference_in_changes_between_members_as_percent_of_their_mean_size": 32.0}, "ωB97M-V on a cluster against r²SCAN+rVV10": {"on_each_member's_sign": {"agree": 2, "disagree": 0}, "on_each_pair's_order": {"agree": 1, "disagree": 0}, "mean_difference": 0.1, "mean_absolute_difference_as_percent_of_the_mean_size": 3.1, "mean_absolute_difference_in_changes_between_members_as_percent_of_their_mean_size": 6.5}}}]}